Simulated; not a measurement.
{"formula": "Sr2LaCu3O6", "space_group": "P4/mmm", "property": "magnetic ground state among collinear orders", "method": {"name": "r²SCAN", "program": "dft", "known_error": "On insulators without a U in our tests, it told rightly whether a magnet has a net moment or is an antiferromagnet in 124 of 135, missed measured ordered moments by 0.4 μB on average, and gave an order to 9 of 22 that really have none. Its competing phases and elements may have used any of our builds. Put on one zero, their energies agreed within 0.13 meV per atom in nine of ten, but about one magnetic run in fifty ended in another state."}, "notes": ["The moments are spins alone, and a site's is that within a sphere whose radius is about 0.4 of its atom's shortest bond.", "A label such as Cu2 counts that element's sites, in the structure's order.", "r²SCAN binds monovalent Cu in oxides too weakly against divalent Cu and the metal, by about 0.1 eV for each Cu atom in our test against measurement. So it makes Cu₂O unstable against CuO and Cu, though the real one is stable."], "caution": "Some of these results are doubtful; see the notes after them.", "values": {"magnetic_order": "antiferromagnetic", "kind_of_order_is_decided_in_this_method": true, "net_moment_μB_per_formula_unit": 0.0, "site_moments_μB": {"Cu2": [0.5, -0.5]}, "list_of_orders": [{"order": "the ground state's order (spins opposed in all of the Cu2–Cu2 pairs at 3.62 Å, all at 3.83 Å and all at 8.07 Å)", "energy_meV_per_magnetic_atom": -56}, {"order": "spins opposed in all of the Cu2–Cu2 pairs at 3.62 Å, all at 3.83 Å and none at 8.07 Å", "energy_meV_per_magnetic_atom": -56}, {"order": "spins opposed in none of the Cu2–Cu2 pairs at 3.62 Å, all at 3.83 Å and all at 8.07 Å", "energy_meV_per_magnetic_atom": -51}, {"order": "spins opposed in none of the Cu2–Cu2 pairs at 3.62 Å, all at 3.83 Å and none at 8.07 Å", "energy_meV_per_magnetic_atom": -51}, {"order": "no moments", "energy_meV_per_magnetic_atom": 0}]}, "structure": {"cell": {"a": 3.838, "c": 11.68}, "sites": [["Sr", "2g", 0, 0, 0.3059], ["La", "1a", 0, 0, 0], ["Cu", "1d", 0.5, 0.5, 0.5], ["Cu", "2h", 0.5, 0.5, 0.155], ["O", "2h", 0.5, 0.5, 0.3465], ["O", "4i", 0, 0.5, 0.1388]], "relaxed_in": "r²SCAN", "starting_structure": "a calculated one from the Alexandria database"}, "ground_state": {"method": "r²SCAN", "program": "dft", "energy_above_hull_meV_per_atom": 34}, "notes_on_the_results": {"notes": ["By their coarse meshes of k-points, the list's energies can be several meV off.", "Spins are opposed in all of the Cu2–Cu2 pairs at 3.62 Å and in all at 3.84 Å. The spins form (112) layers 0.9 to 1.5 Å apart, two up and two down. The pairs that O bridges at over 140° are Cu–O–Cu at 3.84 Å (169°), all opposed.", "This is the lowest state found from 12 collinear starts. The list's distances and energies, per magnetic atom, are from rougher runs with fewer k-points, on the structure relaxed from parallel spins. With the two compared states relaxed and with the full k-points, this state lies 61 meV per magnetic atom below the state without moments. In the list, the state at 0 is a metal. The atoms that count as magnetic here are 2/3 of the Cu.", "Without a U, the gap in r²SCAN of a compound with moments on an open d shell can be several times too narrow."]}}